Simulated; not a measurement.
{"formula": "ScGeTaO6", "space_group": "P4_2nm", "property": "electronic permittivity and Born charges", "method": {"name": "HSE06 perturbation theory, with the ions held, on the structure from r²SCAN", "program": "dft", "known_error": "In our tests of HSE06 on 19 crystals without moments, the electronic permittivity was typically 2% from the measured one, and at worst 35% too low."}, "notes": ["The indices and the reflectance, at normal incidence, hold well below the gap and above the vibrations, and the polarisability is by Clausius and Mossotti's relation. A single permittivity is a mean over directions, and the single index and the reflectance follow from the mean electronic permittivity. The principal indices are listed lowest first, and the birefringence is their spread.", "Tensors have x along a and y in the plane of a and b, and a Born tensor is that of the atom at its site's listed position, with a row for each direction of the field. An element's sites are numbered in the structure's order.", "The structure's stability wasn't tested in HSE06.", "The values leave out spin–orbit coupling.", "The remaining notes are on the crystal's structure and ground state.", "The gap in r²SCAN is typically 20 to 30% too narrow, by our tests."], "structure": {"cell": {"a": 4.649, "c": 9.135}, "sites": [["Sc", "2a", 0, 0, 0], ["Ge", "2a", 0, 0, 0.3303], ["Ta", "2a", 0, 0, 0.6673], ["O", "4c", 0.1836, 0.1836, 0.4898], ["O", "4c", 0.1962, 0.1962, 0.178], ["O", "4c", 0.208, 0.208, 0.8192]], "relaxed_in": "r²SCAN", "starting_structure": "a calculated one from the Alexandria database"}, "values": {"electronic_permittivity": 4.29, "refractive_index": 2.07, "principal_refractive_indices": [2.037, 2.037, 2.138], "birefringence": 0.102, "reflectance_below_the_gap": 0.122, "electronic_polarisability_Å3_per_formula_unit": 12.3, "electronic_permittivity_tensor": [[4.15, 0, 0], [0, 4.15, 0], [0, 0, 4.57]], "born_charges_e": [{"site": "Sc", "mean": 4.07, "tensor": [[3.89, -0.49, 0], [-0.49, 3.89, 0], [0, 0, 4.42]]}, {"site": "Ge", "mean": 4.69, "tensor": [[4.61, -0.57, 0], [-0.57, 4.61, 0], [0, 0, 4.87]]}, {"site": "Ta", "mean": 6.63, "tensor": [[6.41, -0.63, 0], [-0.63, 6.41, 0], [0, 0, 7.08]]}, {"site": "O1", "mean": -2.53, "tensor": [[-2.27, -0.9, 0.41], [-0.9, -2.27, 0.41], [0.29, 0.29, -3.07]]}, {"site": "O2", "mean": -2.62, "tensor": [[-2.82, -1.41, 0.09], [-1.41, -2.82, 0.09], [-0.06, -0.06, -2.22]]}, {"site": "O3", "mean": -2.54, "tensor": [[-2.37, -1.05, -0.58], [-1.05, -2.37, -0.58], [-0.55, -0.55, -2.9]]}]}, "ground_state": {"method": "r²SCAN", "program": "dft", "energy_above_hull_meV_per_atom": 57, "magnetic_order": "none"}, "run_times": {"this_property": ["HSE06 single point (18 atoms, 32 k-points): 16 s on 16 vCPUs (AMD EPYC).", "HSE06 DFPT permittivity and Born charges with their ground state (18 atoms, 32 k-points, further k-points of its own for the field's response): 57 s on 16 vCPUs (AMD EPYC).", "Together these used 19 vCPU-minutes."]}}